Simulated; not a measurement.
{"film": "amorphous In–Ga–Zn oxide (In:Ga:Zn = 2:1:1)", "defect": "one added H", "method": "Plane-wave PAW DFT in VASP 6.6.1, with the potentials In_d, Ga_d_GW, Zn, O and H, at 450 eV, in a periodic amorphous cell of about 72 metal atoms, made self-consistent at the one k-point (¼, ¼, ¼). Each run begins with a rough one in PBEsol, which in a charged cell gives a BRMIX warning, as it starts from neutral atoms. Every run is a single point at a structure that r²SCAN relaxed in our DFT code, in a cell that a learned potential had quenched. A defect's structure is a minimum from a search about one site. It needn't be the lowest there, nor its charge the stable one. The cell has one defect for about 100 O, and a uniform background cancels any charge. Its O are matched to the perfect film's by the least movement, which also names any vacant site, and a distance from the defect is from the nearest of that site and its H. r²SCAN and LAK are meta-GGAs, and HSE06 is a screened hybrid. A quadrupole coupling, as NMR sees it, is C_Q = eQV_zz/h, where V_zz is the largest principal value in size of the electric field gradient at the nucleus, with the atoms at rest and no spin. η is that tensor's asymmetry, from 0 to 1, and near 1 the sign of C_Q means little. Q is 2.85783 for ²H, −25.58 for ¹⁷O, 772 for ¹¹⁵In, 107 for ⁷¹Ga and 122 for ⁶⁷Zn, in mb (Pyykkö, Mol. Phys. 116, 1328, 2018), the last good to 8%. The cores are frozen, so their polarisation is left out. The atoms described are any H, any hydroxyl's O, the nearest metal to any H on metal and, where electrons are trapped, the nearby metal or pair of metals whose spheres gain most s electrons in r²SCAN. Beside an H, those must also match the metals that hold the electrons in our DFT code. If that leaves no O or no metal, the most changed one is added, which is that within 4 Å whose 1s level the defect moves most, up or down. In, Ga and Zn count as bonded to O within 2.65, 2.35 and 2.5 Å, and to H within 2.45, 2.2 and 2.25, and H to O within 1.3.", "film's_making": "The film is modelled by 8 cubic, periodic and stoichiometric cells of 171 atoms, with no surface and no hydrogen of their own. A learned potential cooled each from a melt, at 10 K/ps from 1,900 to 700 K, at no pressure. r²SCAN relaxed the cells to zero pressure, though a cube keeps a shear stress of about 1 GPa, and aged them: it put a vacancy (neutral, and +2) or a proton at each O, or a hydride beside each metal atom, relaxed, undid that and relaxed again, and kept any form that was over 0.04 eV lower with no O–O or metal–metal bond. A wider search can still find lower ones. A sputtered or ALD film isn't made so, and its structure may differ.", "known_errors": "Against PySCF's r²SCAN with all electrons in 11 small molecules, the gradients at In, Ga and Zn were on average 10 to 12% too small with the usual potentials, and 2 to 4% with semicore ones, which free the next s and p shells. With either they were about 4% too small at O, and 3% too large at H. In four cells of amorphous InGaZnO₄, semicore potentials raised In's by 10%, Ga's by 9% and Zn's by 4%. No value here is corrected for that. In five defects' cells with the usual potentials, a cutoff of 600 eV or four k-points moved an element's in r²SCAN by under 1% on average. No larger cell was tried, and no second code has repeated a film.", "lab_check": "Against seven measured couplings of Zn, Ga and O in crystalline oxides and hydroxides, r²SCAN's median miss was 20%, which misses our bar of 15%, LAK's 20% and HSE06's 18%. r²SCAN's were 20 to 26% too small at three Ga, 43% at the one Zn, and up to 17% too large at three O. With semicore potentials, which we tried afterwards, its median miss was 18%. We found none at In or H, or in a film.", "series": "Quadrupole couplings: added H atoms in amorphous In–Ga–Zn oxide (In:Ga:Zn = 2:1:1)", "cell": {"name": "cell 1, site 144", "atoms_with_no_defect": "In36 Ga18 Zn18 O99", "side_Å": 13.07, "film's_density_g/cm³": 6.1}, "charge": "−1", "hydrogen_is": "a hydroxyl", "atoms_within_4_Å_of_the_defect_or_described_below,_by_their_numbers_in_this_cell,_xyz_in_Å": "H 171: 0.00 0.00 0.00; O 80: -0.06 0.36 0.95; O 137: 0.32 -0.54 -1.35; Ga 45: -1.83 0.74 1.31; Zn 54: 1.18 1.18 -1.92; In 20: 0.87 -1.06 2.20; Zn 55: 2.01 -1.62 -0.88; O 127: -1.78 -1.92 0.89; Ga 48: -0.70 -1.01 -2.82; O 144: 1.58 -2.58 0.81; O 160: -3.17 0.36 0.10; O 88: 2.61 0.02 1.97; In 17: -0.35 -3.37 0.42; O 114: -2.16 2.54 1.13; O 98: -1.90 -0.07 2.98; In 28: -3.20 -1.71 -0.58; O 132: -2.47 -1.37 -2.48; In 1: 2.24 3.08 -0.49; O 120: 3.72 -0.75 -0.83; O 170: 2.04 0.08 -3.32; O 101: -0.36 -2.61 2.89; O 131: -0.66 -3.58 -1.62; O 162: -1.92 2.97 -1.83", "about_this_form": ["Its H is bonded as at charge +1, and metals nearby trap the two further electrons. Except in Ga-rich films with no In, such forms nearly always lie over their site's form at +1 in HSE06, even with the Fermi level at the conduction edge.", "The film doesn't go back once this defect is undone, so its changes include a lasting rearrangement."], "nuclei": [{"nucleus": "²H of atom 171", "is": "a hydroxyl's H", "neighbours_(and_how_many_O_each_metal_has)": "nearest O at 1.018 and 1.49 Å; its O has Ga at 1.84 Å (4 O), In at 2.12 Å (5 O)", "C_Q_MHz": {"r²SCAN": 0.152, "LAK": 0.147, "HSE06": 0.151}, "η": {"r²SCAN": 0.13, "LAK": 0.13, "HSE06": 0.13}}, {"nucleus": "¹⁷O of atom 80", "is": "a hydroxyl's O", "neighbours_(and_how_many_O_each_metal_has)": "Ga at 1.84 Å (4 O), In at 2.12 Å (5 O); H at 1.018 Å", "from_the_defect_Å": 1.02, "in_the_perfect_film": "Ga at 1.82 Å (4 O), Zn at 1.85 Å (3 O), In at 2.09 Å (5 O)", "moved_from_there_Å": 0.08, "in_the_perfect_film_in_r²SCAN": {"C_Q_MHz": 5.57, "η": 0.04}, "C_Q_MHz": {"r²SCAN": 5.37, "LAK": 5.23, "HSE06": 5.45}, "η": {"r²SCAN": 0.34, "LAK": 0.44, "HSE06": 0.31}}, {"nucleus": "¹¹⁵In of atom 1", "is": "a metal with a share of the trapped electrons", "neighbours": "O at 2.09, 2.26 and 2.32 Å; nearest metal Zn at 2.60 Å", "from_the_defect_Å": 3.84, "in_the_perfect_film": "O at 2.05, 2.06, 2.10, 2.26 and 2.27 Å; nearest metal Ga at 3.20 Å", "moved_from_there_Å": 0.73, "s_electrons_gained_in_r²SCAN": 0.18, "in_the_perfect_film_in_r²SCAN": {"C_Q_MHz": -274, "η": 0.75}, "C_Q_MHz": {"r²SCAN": -443, "LAK": -446, "HSE06": -469}, "η": {"r²SCAN": 0.15, "LAK": 0.16, "HSE06": 0.15}}], "other_atoms_within_4_Å": {"columns": "the atom (and its neighbours), its distance from the defect in Å, C_Q in MHz in the perfect film in r²SCAN, the same here in r²SCAN, LAK and HSE06, and η here in r²SCAN", "rows": ["O 137 (GaZn2) 1.49 -4.71 3.69 3.52 3.75 0.83", "Ga 45 (4 O) 2.37 -15.0 -15.3 -15.3 -15.9 0.47", "Zn 54 (3 O) 2.55 57.3 33.0 33.7 33.2 0.60", "In 20 (5 O) 2.59 -207 -214 -214 -227 0.87", "Zn 55 (4 O) 2.73 -13.6 -11.4 -11.5 -11.6 0.82", "O 127 (In2Ga) 2.77 4.45 4.53 4.27 4.66 0.37", "Ga 48 (4 O) 3.07 -15.8 17.2 17.4 17.8 0.20", "O 144 (In3Zn) 3.13 -1.97 -1.84 -1.77 -1.97 0.71", "O 160 (In2GaZn) 3.19 2.12 2.30 2.02 2.54 0.71", "O 88 (In2Ga) 3.27 4.33 4.58 4.12 4.86 0.39", "In 17 (5 O) 3.41 -156 -174 -173 -183 0.74", "O 114 (In2Ga) 3.53 5.07 4.99 4.51 5.27 0.17", "O 98 (In2Ga2) 3.54 2.34 2.09 2.02 2.14 0.72", "In 28 (5 O) 3.68 -169 -209 -209 -218 0.45", "O 132 (InGaZn) 3.76 4.94 4.68 4.31 4.91 0.49", "O 120 (In3Zn) 3.89 1.78 1.58 1.45 1.67 0.47", "O 170 (In2Zn2, was In2Zn) 3.90 4.76 3.80 3.63 3.91 0.81", "O 101 (In2GaZn) 3.92 3.70 3.69 3.44 3.85 0.56", "O 131 (In2Ga) 3.98 4.89 4.60 4.26 4.83 0.41", "O 162 (In3) 3.99 -5.16 5.12 4.68 5.44 0.93"]}, "run_times": ["r²SCAN ground state, with core levels and field gradients, in VASP, 2 runs (171 to 172 atoms): 657 to 741 s each on 16 vCPUs (AMD EPYC, Intel Xeon).", "LAK ground state, with core levels and field gradients, in VASP (172 atoms): 846 s on 16 vCPUs (Intel Xeon).", "HSE06 ground state, with core levels and field gradients, in VASP (172 atoms): 2,985 s on 16 vCPUs (Intel Xeon)."]}